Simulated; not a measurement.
{"formula": "CsNa5Te3", "space_group": "Cmcm", "property": "orbital make-up of the electronic states", "method": {"name": "r²SCAN+rVV10, with Löwdin's projections of the states", "program": "our DFT code", "known_error": "In our tests on 61 crystals, our DFT code and VASP agreed within 0.05 eV on a centre and 1 point on a share nine times in ten, but another choice of orbitals often changes a share by 10 to 60% of itself, and typically moves a centre by 0.1 eV, or by 0.3 for an early metal's d and 0.7 for a metal's p."}, "notes": ["Our DFT code projects the states on free atoms' orbitals, made orthogonal by Löwdin's method, and our own script averages over energy, so counts and shares are approximate.", "A shell's centre is the mean energy of the middle 80% of its filled states, over all its element's atoms, and its marks are the means around their 10% and 90% points. Its count includes its share of the bonds, so a formally empty shell has one too.", "Energies are from the valence-band top, and states are counted down to −17 eV. A shell may have gaps between its marks, so its centre is a mean and needn't be a level. Weight in a distant band can pull a mark far out, and the centre too.", "The shares of the highest filled and the lowest empty state are means over any states that are degenerate with them. Those within 0.3 eV can differ, since a flatter band nearby can outweigh that state.", "The empty d shell of Cs isn't projected on, so the other atoms' shares take in part of that weight.", "These states are calculated without spin–orbit coupling, which would split Cs 5p and Te 5p.", "The remaining notes are on the crystal's structure and ground state.", "The gap in r²SCAN+rVV10 is typically 20 to 30% too narrow, by our tests.", "With spin–orbit coupling a gap in r²SCAN+rVV10 is usually too narrow, so it needn't be nearer the real one than the gap without."], "caution": "Some of these results are doubtful; see the notes after them.", "values": {"filled_shells": {"Cs 5p": {"electrons_per_atom": 6.0, "centre_eV": -8.23, "lower_mark_eV": -8.4, "upper_mark_eV": -8.2}, "Te 5s": {"electrons_per_atom": 1.8, "centre_eV": -9.33, "lower_mark_eV": -9.5, "upper_mark_eV": -8.9}, "Te 5p": {"electrons_per_atom": 5.3, "centre_eV": -0.79, "lower_mark_eV": -1.7, "upper_mark_eV": -0.2}}, "shares_within_0.3_eV_of_the_valence_band_top_percent": {"Te 5p": 97, "the rest": 3}, "shares_within_0.3_eV_of_the_conduction_band_bottom_percent": {"Te 5s": 26, "Te 5p": 6, "the rest": 68}, "shares_of_the_highest_filled_state_percent": {"Te 5p": 98, "the rest": 2}, "shares_of_the_lowest_empty_state_percent": {"Te 5s": 29, "the rest": 71}}, "structure": {"cell": {"a": 4.979, "b": 16.585, "c": 14.546}, "sites": [["Cs", "4c", 0, 0.1772, 0.25], ["Na", "4a", 0, 0, 0], ["Na", "8f", 0, 0.1923, 0.5624], ["Na", "8f", 0, 0.4563, 0.1411], ["Te", "4c", 0, 0.9036, 0.25], ["Te", "8f", 0, 0.3752, 0.549]], "relaxed_in": "r²SCAN+rVV10", "starting_structure": "a calculated one from the Alexandria database"}, "ground_state": {"method": "r²SCAN+rVV10", "program": "our DFT code", "energy_above_hull_meV_per_atom": 28, "magnetic_order": "none"}, "notes_on_the_results": {"notes": ["The highest energy at which Cs 5p holds most of the states is −8.07 eV, and the next band begins 6.05 eV above that.", "The rest of the states lies in shells that aren't named, such as most elements' outer s, or in no orbital, as between the atoms. At the conduction-band bottom it is so large that the named shells are a poor description. Most metals' empty p shells aren't projected on, so their neighbours' counts and shares take in part of that weight."]}, "run_times": {"this_property": ["Our DFT code, r²SCAN+rVV10 single point with density of states (18 atoms, 108 k-points, 576-point k-mesh for the density of states): 96 s on 16 vCPUs (Intel Xeon)."]}}